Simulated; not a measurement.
{"formula": "Y2Rh2Cu", "space_group": "Immm", "property": "optical response and colour of a metal", "method": {"name": "r²SCAN", "program": "dft", "known_error": "In our tests on 21 metals, its reflectance near 633 nm missed the measured one by 4 percentage points in the median, but by 19 to 28 in copper, TiN and AuAl₂, and in an earlier test by 38 in VN."}, "notes": ["The spectrum is that of independent particles, without local fields or spin–orbit coupling. The free electrons' damping isn't calculated, but taken as 0.1 eV. The transitions between bands are smeared by 0.1 eV, and their lifetimes, which would smooth peaks and dips, are left out.", "A reflectance is a flat surface's at normal incidence, and the colour is that of its mirror reflection in daylight. They and ε are means over polarisations. The film is free-standing and has that mean ε, and the sunlight is AM1.5G. The sphere is far smaller than the wavelength, and a value for a range is a mean over photon energy. The dip is the lowest clear local minimum from 390 to 750 nm, and its place is only rough.", "r²SCAN puts the filled d bands of Cu too high, so any transitions from them begin too low, in a true metal by some tenths of an eV.", "The lowest plasmon is taken as the first energy at which ε₁ rises through zero with an ε₂ under 2, or under 5 if that zero is sharp. The strongest peak of energy loss can lie far higher. Over 8 eV ε₁ often grazes zero, so the plasmon can be many eV wide, and another zero could have counted. Its energy hasn't been tested against measurement."], "structure": {"cell": {"a": 4.126, "b": 5.787, "c": 8.065}, "sites": [["Y", "4i", 0, 0, 0.2954], ["Rh", "4g", 0, 0.2632, 0], ["Cu", "2b", 0, 0.5, 0.5]], "relaxed_in": "r²SCAN", "starting_structure": "a calculated one from the Alexandria database"}, "values": {"unscreened_plasma_energy_of_free_electrons_eV": 4.1, "least_unscreened_plasma_energy_over_polarisations_eV": 3.65, "polarisation_of_plasmon_and_onset": "along a", "lowest_plasmon_eV": 9.88, "interband_onset_eV": null, "reflectance_percent": {"450 nm": 51, "550 nm": 49, "633 nm": 49, "650 nm": 49}, "permittivity_at_633_nm": {"ε1": 2.1, "ε2": 16}, "dip_in_reflectance": {"wavelength_nm": 570, "reflectance_percent": 47}, "interband_ε2": {"0.5 eV": 33, "0.75 eV": 42, "1 eV": 30, "1.25 eV": 19, "1.5 eV": 20, "2 eV": 16, "3 eV": 14, "5 eV": 6.7}, "colour_CIELAB": {"L*": 76, "a*": -1, "b*": -2, "C*": 2}, "sunlight_absorbed_by_an_opaque_piece_percent": 45, "daylight_through_a_10_nm_film_percent": 27, "width_of_hyperbolic_range_eV": 0.0, "absorption_of_a_small_sphere_in_water_um2_per_um3": {"400 to 700 nm": 14, "700 to 1350 nm": 6.2}, "mean_interband_ε2_from_800_to_2500_nm": 29}, "ground_state": {"method": "r²SCAN", "program": "dft", "energy_above_hull_meV_per_atom": 27, "magnetic_order": "none"}, "notes_on_the_results": {"notes": ["The free electrons' plasma energy is 4.10 eV (4.5 along a, 3.7 along b and 4.1 along c). The plasmon is given for light polarised along a, where the crystal conducts best. With the transitions between bands, the lowest plasmon lies at 9.88 eV, where that polarisation's ε₁ rises through zero and ε₂, with the free electrons' part, is 1.8.", "Up to 8 eV, the mean ε₂ of the transitions between bands has a local peak of 43 at 0.7 eV. For light polarised along a, the ε₂ of the transitions between bands is already over 1 at 0.3 eV, the lowest energy that is looked at, so no onset is given. A clear window, in which it stays under 1 just above the plasmon, is looked for only where the plasmon lies under 5 eV.", "At 633 nm, by axis, ε is −3.7 + 17i along a, 2.4 + 21i along b and 7.5 + 11i along c. Depending on the polarisation, it reflects 56% along a, 53% along b and 38% along c, a contrast of 17 points by the unrounded values.", "The absorption of a small sphere of it in water has no strong, clear peak between 0.5 and 5 eV, but rises to 81 μm² per μm³ by 5 eV. The sphere's plasmon needs ε₁ near −3.5 and a small ε₂.", "From 0.57 eV to 3.54 eV, ε₁ is negative for one polarisation and positive for another. But to count as hyperbolic it has to be larger in size than ε₂ in both, and no such range is 0.05 eV wide. Within that stretch it comes nearest at 1.23 eV, where ε is −14 + 18i along a, −3.4 + 26i along b and 7.4 + 18i along c."]}, "run_times": {"this_property": ["r²SCAN single point with independent-particle optics (5 atoms, 648 k-points, 49 empty bands, k·p interpolation between the k-points): 14 min on 4 vCPUs (AMD EPYC)."]}}